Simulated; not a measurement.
{"formula": "Zr2NiIn5", "space_group": "P4_2/mnm", "property": "orbital make-up of the electronic states", "method": {"name": "r²SCAN, with Löwdin's projections of the states", "program": "our DFT code", "known_error": "In our tests on 61 crystals, our DFT code and VASP agreed within 0.05 eV on a centre and 1 point on a share nine times in ten, but another choice of orbitals often changes a share by 10 to 60% of itself, and typically moves a centre by 0.1 eV, or by 0.3 for an early metal's d and 0.7 for a metal's p."}, "notes": ["Our DFT code projects the states on free atoms' orbitals, made orthogonal by Löwdin's method, and our own script averages over energy, so counts and shares are approximate.", "A shell's centre is the mean energy of the middle 80% of its filled states, over all its element's atoms, and its marks are the means around their 10% and 90% points. Its count includes its share of the bonds, so a formally empty shell has one too.", "Energies are from the Fermi level, and states are counted down to −12 eV, or −17 for Zr 4d, In 5s and In 5p. A shell may have gaps between its marks, so its centre is a mean and needn't be a level. Weight in a distant band can pull a mark far out, and the centre too.", "Densities of states are of both spins, and are converged to about 5%, except beside narrow peaks and in dips. Those at the Fermi level are averaged over about 0.1 eV, so beside a steep edge they take in its tail.", "The rest of the states lies in shells that aren't named, such as most elements' outer s, or in no orbital, as between the atoms. Most metals' empty p shells aren't projected on, so their neighbours' counts and shares take in part of that weight.", "These states are calculated without spin–orbit coupling, which would split In 5p."], "values": {"filled_shells": {"Zr 4d": {"electrons_per_atom": 3.1, "centre_eV": -1.88, "lower_mark_eV": -5.2, "upper_mark_eV": -0.3}, "Ni 3d": {"electrons_per_atom": 8.9, "centre_eV": -2.09, "lower_mark_eV": -3.1, "upper_mark_eV": -1.1}, "In 5s": {"electrons_per_atom": 1.1, "centre_eV": -6.03, "lower_mark_eV": -8.7, "upper_mark_eV": -2.7}, "In 5p": {"electrons_per_atom": 2.1, "centre_eV": -3.09, "lower_mark_eV": -7.2, "upper_mark_eV": -0.8}}, "states_at_the_fermi_level_per_eV_per_atom": 0.36, "mean_states_per_eV_per_atom_in_ranges_from_the_fermi_level": {"−1.5 to 0 eV": 0.66, "−0.3 to 0 eV": 0.41, "0 to 0.3 eV": 0.34, "0 to 1.5 eV": 0.44}, "shares_at_the_fermi_level_percent": {"Zr 4d": 54, "In 5p": 30, "Ni 3d": 9, "In 5s": 2, "the rest": 3}, "states_at_the_fermi_level_per_eV_per_atom_of_its_element": {"Zr 4d": 0.78, "Ni 3d": 0.27, "In 5s": 0.014, "In 5p": 0.17}}, "structure": {"cell": {"a": 10.087, "c": 6.737}, "sites": [["Zr", "4f", 0.1982, 0.1982, 0], ["Zr", "4g", 0.3377, 0.6623, 0], ["Ni", "4f", 0.3859, 0.3859, 0], ["In", "4e", 0, 0, 0.2031], ["In", "16k", 0.0586, 0.7012, 0.2217]], "relaxed_in": "r²SCAN", "starting_structure": "a calculated one from the Materials Project"}, "ground_state": {"method": "r²SCAN", "program": "our DFT code", "energy_above_hull_meV_per_atom": 0, "magnetic_order": "none"}, "notes_on_the_results": {"notes": ["Within 1.5 eV of the Fermi level the density of states, per eV and atom and averaged over about 0.1 eV, is highest (0.91) at −1.20 eV. Within 1.5 eV of the Fermi level it is lowest (0.25) at +0.35 eV."]}, "run_times": {"this_property": ["Our DFT code, r²SCAN single point with density of states (32 atoms, 96 k-points, 490-point k-mesh for the density of states): 2.4 min on 16 vCPUs (AMD EPYC)."]}}